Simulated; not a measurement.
{"formula": "CuPt2RhO6", "space_group": "Cmmm", "property": "magnetic ground state among collinear orders", "method": {"name": "r²SCAN", "program": "dft", "known_error": "On oxides and halides that come out as metals without a U in our tests, it told rightly whether a magnet has a net moment or is an antiferromagnet in 25 of 44, and gave moments to 32 of 38 that have no magnetic order. Its competing phases and elements may have used any of our builds. Put on one zero, their energies agreed within 0.13 meV per atom in nine of ten, but about one magnetic run in fifty ended in another state."}, "notes": ["The moments are spins alone, and a site's is that within a sphere whose radius is about 0.4 of its atom's shortest bond. That holds only a third to three quarters of a 4d or 5d ion's spin.", "A label such as O1 counts that element's sites, in the structure's order.", "The values with spin–orbit coupling rest on a further run, with no atom moved and the spins started along c. All the others leave it out.", "r²SCAN binds monovalent Cu in oxides too weakly against divalent Cu and the metal, by about 0.1 eV for each Cu atom in our test against measurement. So it makes Cu₂O unstable against CuO and Cu, though the real one is stable.", "Without a U, r²SCAN can turn an insulating oxide or halide with moments into a metal.", "The magnetic orders were compared without spin–orbit coupling, which is strong on Rh, and can change which is lowest.", "r²SCAN can give a metal moments that are too large, or that the real one lacks, and can choose the wrong order."], "caution": "Some of these results are doubtful; see the notes after them.", "structure": {"cell": {"a": 7.119, "b": 10.036, "c": 3.106}, "sites": [["Cu", "2a", 0, 0, 0], ["Pt", "4f", 0.25, 0.25, 0.5], ["Rh", "2b", 0.5, 0, 0], ["O", "4j", 0, 0.1443, 0.5], ["O", "8p", 0.2002, 0.3701, 0]], "relaxed_in": "r²SCAN", "starting_structure": "a calculated one from the Open Quantum Materials Database"}, "values": {"magnetic_order": "ferromagnetic", "kind_of_order_is_decided_in_this_method": true, "net_moment_μB_per_formula_unit": 1.62, "magnetisation_T": 0.17, "site_moments_μB": {"Cu": 0.58, "Rh": 0.47, "O1": 0.13, "O2": 0.04}, "spin_polarisation_at_fermi_level_percent": -86, "with_spin_orbit": {"sizes_of_spin_moments_μB": {"Cu": 0.58, "Rh": 0.31}, "net_spin_moment_μB_per_formula_unit": 1.39}, "without_it_on_the_same_k_points": {"sizes_of_spin_moments_μB": {"Cu": 0.58, "Rh": 0.31}, "net_spin_moment_μB_per_formula_unit": 1.4}, "list_of_orders": [{"order": "parallel spins", "energy_meV_per_magnetic_atom": 0}, {"order": "spins opposed in none of the Cu–Cu pairs at 3.11 Å, half of the Rh–Rh pairs at 3.11 Å, half of the Cu–Rh pairs at 3.56 Å and half at 5.02 Å", "energy_meV_per_magnetic_atom": 4.6}, {"order": "spins opposed in half of the Cu–Cu pairs at 3.11 Å, half of the Rh–Rh pairs at 3.11 Å, none of the Cu–Rh pairs at 3.56 Å and all at 5.02 Å", "energy_meV_per_magnetic_atom": 5.0}, {"order": "spins opposed in all of the Cu–Cu pairs at 3.11 Å, all of the Rh–Rh pairs at 3.11 Å, none of the Cu–Rh pairs at 3.56 Å and all at 5.02 Å", "energy_meV_per_magnetic_atom": 9.1}, {"order": "Cu opposed to Rh (spins opposed in none of the Cu–Cu pairs at 3.11 Å, none of the Rh–Rh pairs at 3.11 Å, all of the Cu–Rh pairs at 3.56 Å and all at 5.02 Å)", "energy_meV_per_magnetic_atom": 9.7}]}, "ground_state": {"method": "r²SCAN", "program": "dft", "energy_above_hull_meV_per_atom": 81}, "notes_on_the_results": {"notes": ["By their coarse meshes of k-points, the list's energies can be several meV off.", "The polarisation is averaged over about 0.1 eV, and is negative since it favours the minority spin.", "This is the lowest state found from 15 collinear starts. The list's distances and energies, per Cu or Rh atom, are from rougher runs with fewer k-points, on the structure relaxed from parallel spins. With the two compared states relaxed and with the full k-points, the best other state of short period (spins opposed in all of the Cu–Cu pairs at 3.11 Å, all of Rh–Rh at 3.11 Å, none of Cu–Rh at 3.56 Å and all at 5.02 Å) lies 11.8 meV per Cu or Rh atom higher. An order that turns over less often, as with two layers up and two down, or unevenly, as with one spin in four, lies closer to parallel spins, at +4.5 meV per Cu or Rh atom with the full k-points, but isn't counted as the best other state. At least one more order whose period is longer than the shortest in its direction lies closer too, and isn't counted either. The list leaves out further states, from +9.5 up."]}}